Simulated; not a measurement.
{"material": "amorphous La₅₀Ta₁₉Hf₁₇Bi₁₄ oxide", "nominal_atomic_percent": {"Bi": 5.05, "Hf": 6.13, "La": 18.02, "O": 63.96, "Ta": 6.85}, "how_its_cells_were_made": "The learned potential PET-MAD-S 1.6 cooled 6 melts of about 100 atoms (starting temperature 3600 to 4300 K) at 79 to 95 K/ps, with its pressure corrected to DFT's, to 45% of their starting temperature, and then to 300 K in a few ps. VASP, in r²SCAN+rVV10 without spin, then relaxed each glass's atoms and volume at 0 K. Springs kept the hot anions from pairing. So fast a quench leaves more disorder than a real glass has, and the composition may really crystallise or unmix.", "cell": "Number 4 of 6. One cell's values scatter about the glass's.", "atoms_in_the_cell": {"Bi": 5, "Hf": 6, "La": 18, "O": 64, "Ta": 7}, "structure": {"method": "A learned potential's quench, last relaxed in r²SCAN+rVV10 by our DFT code.", "cubic_cell_side_angstrom": 11.428, "positions_angstrom": {"Bi": [[11.12, 7.74, 7.25], [10.85, 8.56, 1.58], [8.13, 5.71, 8.44], [10.43, 3.09, 2.34], [2.6, 10.03, 1.97]], "Hf": [[0.23, 6.6, 4.26], [10.64, 0.1, 6.75], [10.0, 2.75, 9.64], [2.68, 8.7, 8.75], [7.86, 8.37, 0.43], [2.46, 5.29, 7.53]], "La": [[8.27, 4.96, 0.49], [5.42, 3.0, 9.32], [6.0, 10.19, 2.69], [4.19, 11.26, 10.46], [0.39, 5.91, 10.31], [2.92, 3.72, 4.34], [5.23, 6.84, 10.04], [1.85, 2.07, 8.36], [1.9, 2.44, 0.77], [5.52, 6.15, 2.48], [3.86, 11.26, 6.64], [3.5, 8.0, 4.85], [7.22, 2.78, 3.88], [8.13, 9.99, 8.89], [8.24, 7.64, 4.69], [10.71, 3.97, 6.15], [0.15, 10.48, 10.24], [8.35, 0.54, 0.47]], "O": [[4.13, 8.59, 2.53], [3.25, 5.9, 3.22], [7.69, 5.52, 5.72], [10.17, 7.53, 3.27], [8.58, 0.32, 6.93], [9.73, 4.94, 10.06], [3.96, 6.2, 0.62], [0.27, 10.94, 3.0], [1.8, 0.33, 11.38], [7.93, 9.09, 6.56], [2.27, 10.67, 8.92], [2.6, 10.47, 4.09], [8.84, 4.3, 2.84], [3.91, 2.39, 11.17], [6.43, 1.16, 2.39], [0.48, 4.68, 4.09], [1.4, 7.64, 2.91], [7.8, 1.88, 8.98], [6.66, 6.68, 0.51], [6.12, 10.7, 7.76], [1.31, 7.35, 5.84], [3.25, 3.96, 8.72], [0.38, 5.72, 7.9], [10.9, 1.14, 4.85], [6.48, 1.24, 5.88], [6.25, 3.76, 1.48], [4.1, 1.25, 8.49], [5.43, 10.06, 5.1], [10.06, 0.82, 10.28], [5.73, 6.98, 4.83], [1.32, 4.96, 1.04], [7.44, 7.99, 9.83], [0.51, 3.2, 10.05], [6.34, 3.54, 7.06], [9.43, 2.86, 0.33], [1.6, 3.65, 6.57], [8.82, 2.7, 5.57], [4.18, 0.02, 1.5], [6.91, 4.83, 9.89], [3.39, 8.96, 6.96], [10.86, 1.87, 7.83], [1.25, 0.14, 6.4], [6.18, 1.39, 11.13], [4.15, 8.94, 10.05], [9.28, 10.07, 2.17], [7.23, 8.12, 2.54], [9.24, 1.36, 2.74], [3.78, 2.85, 2.29], [9.6, 7.12, 0.59], [2.93, 6.66, 8.94], [7.93, 10.83, 4.27], [1.39, 2.01, 3.16], [3.0, 1.49, 5.15], [10.3, 10.07, 5.24], [10.47, 10.17, 8.17], [0.71, 8.22, 9.16], [6.77, 10.07, 0.39], [5.45, 4.25, 4.41], [9.34, 9.68, 10.98], [9.02, 3.77, 7.9], [3.73, 5.58, 6.05], [1.47, 7.6, 0.3], [10.2, 6.36, 5.64], [5.9, 6.14, 7.77]], "Ta": [[6.97, 10.69, 6.02], [1.41, 0.6, 4.44], [9.87, 11.11, 3.69], [5.85, 5.4, 5.98], [2.35, 6.44, 1.54], [5.22, 2.17, 1.27], [7.78, 2.23, 7.1]]}}, "density": {"method": "The volume that VASP's r²SCAN+rVV10 gave after the learned potential's quench.", "known_error": "It was 4% from the measured density (root mean square) in 45 oxide glasses and dense films.", "g_per_cm3": 7.68}, "thermal_conductivity": {"method": "Calculated by the harmonic theory of Allen and Feldman, in r²SCAN+rVV10 without spin, by our plane-wave PAW DFT code. That relaxed the cell's atoms again at its volume, to 0.003 eV/Å, and found its force constants by perturbation theory, at 500 eV and Γ. They were interpolated to 4×4×4 wavevectors, with the long-ranged forces of the Born charges. A mode's diffusivity sums its couplings to the others by the heat flux, and we gave that sum's delta function a Gaussian's standard deviation of 0.92 meV, which is four spacings of the lower half of the modes. The modes have Bose–Einstein statistics, and the structure is frozen at every temperature. Anharmonicity, the long free paths of sound waves, any electrons' heat and a film's interfaces are left out.", "known_error": "It usually reads low, and it failed its check on films. For about 55 bulk oxide glasses at room temperature, it gave a median 0.8 of the measured value, and 0.65 to 1.1 for eight in ten. About a quarter of those were measured as diffusivities, which we multiplied by our own heat capacities. For 19 oxide and nitride films the median was 0.8 too, but that range was 0.5 to 1.6, and it predicted the changes between one laboratory's films no better than assuming none. In–Zn and In–Ga–Zn oxides read 0.45 to 0.75, and no oxide of Hf or Zr could be checked. Other temperatures are nearly unchecked, and the cold values can be much lower still, as Si₃N₄'s was at 100 K.", "at_300_k_w_per_m_k": 0.691, "along_x_y_and_z_at_300_k_w_per_m_k": [0.7, 0.631, 0.74], "by_temperature_w_per_m_k": {"100 K": 0.38, "150 K": 0.502, "200 K": 0.589, "250 K": 0.649, "300 K": 0.691, "400 K": 0.74, "500 K": 0.767, "600 K": 0.783}}, "dielectric_response": {"method": "Perturbation theory in r²SCAN+rVV10 by our DFT code, on a shifted 2×2×2 mesh, with the ions' part from the harmonic modes at Γ. One soft mode can dominate that part in a cell.", "known_error": "These weren't themselves checked against measurements. In 356 oxide cells both constants were a median 2% above those of a method in VASP, whose static constant erred by about 25% against measured oxides. That one was 1.6 to 1.8 times too high for five of nine films with much La or Zr, and only 0.4 to 0.6 of the four highest measured constants, those of Nb₂O₅, SrTa₂O₆, LaLuO₃ and a bismuth borate.", "electronic_dielectric_constant": 4.53, "static_dielectric_constant": 27.5, "mean_born_charges_e": {"Bi": 3.89, "Hf": 4.67, "La": 4.29, "O": -2.57, "Ta": 5.66}}, "run_times": ["r²SCAN+rVV10 relaxation, perturbation theory with a field and Allen–Feldman sums in our DFT code (100 atoms): 791 s on 16 vCPUs (AMD EPYC)."]}